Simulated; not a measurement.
{"formula": "MnFe2O4", "space_group": "Fd-3m", "property": "the gap and the moments in a hybrid functional", "method": {"name": "a hybrid functional, starting from the crystal as relaxed in r²SCAN+U (U = 1.7 eV on Mn and 2.5 eV on Fe)", "program": "dft", "settings": {"hybrid": "r2SCANh"}, "run_in": "r²SCANh", "as_run": ["The DFT code calculated the crystal as relaxed in r²SCAN+U, with no atom moved and in its magnetic order, in r²SCANh, which has 10% exact exchange at every range, with the rest of exchange and correlation from r²SCAN."], "in_general": "Bands and any moments are made self-consistent in the hybrid from the ground state's magnetic order, with atoms held and without spin–orbit coupling. The less a crystal screens, the more exact exchange it needs. In our tests against 125 nonmagnetic solids' measured gaps, HSE06 was mostly nearer where PBE0 gave under 5 eV, which averaged 0.5 too wide. PBE0 was nearer above. Beyond 6.5 eV both fell short. The DFT code gives the levels and the moments, and our own scripts find the band edges among them.", "caveats": ["It is calculated as a normal spinel, with all the Mn on the tetrahedral sites. Real samples are partly inverted."]}, "notes": ["The DFT code calculated the crystal as relaxed in r²SCAN+U, with no atom moved and in its magnetic order, in r²SCANh, which has 10% exact exchange at every range, with the rest of exchange and correlation from r²SCAN."], "values": {"band_gap_by_r²SCANh_in_eV": 1.19}, "structure": {"origin_choice": 2, "cell": {"a": 8.532}, "sites": [["Mn", "8a", 0.125, 0.125, 0.125], ["Fe", "16d", 0.5, 0.5, 0.5], ["O", "32e", 0.2613, 0.2613, 0.2613]], "relaxed_in": "r²SCAN+U (U = 1.7 eV on Mn and 2.5 eV on Fe)", "starting_structure": "a measured one from the Crystallography Open Database"}, "notes_on_the_results": {"notes": ["Band gap (r²SCANh): 1.19 eV, direct, at Γ. Both edges belong to the minority spin. r²SCAN+U's own gap is 1.03 eV, and direct.", "Moments in r²SCANh: Mn 3.93 (3.93 before), Fe 3.99 (3.99 before), O 0.27 (0.26 before) μB, with a net moment of 5.00 μB per formula unit."]}, "run_times": {"this_calculation": ["r²SCANh single point, 2 runs (14 atoms, 4×4×4 k-mesh, spin-polarised): 24 to 35 s each on 16 vCPUs (Intel Xeon).", "PBEsol+U single point (14 atoms, 16 k-points, spin-polarised): 3 s on 4 vCPUs (Intel Xeon).", "Together these used 16 vCPU-minutes."]}}